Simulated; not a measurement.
{"series": "Core levels after adsorption of the monoaminosilanes on bare anatase TiO₂(101)", "what_changes": "the amino group", "about": "These values are gathered from the members' own records, and the series may have further members that aren't given here. A pair of members is compared in the methods that have both. The methods disagree on it if two put it in opposite orders, each by more than any stated margin, and it's otherwise too close to tell if one is within that margin. Signs are counted likewise. A percentage is null where the mean size is within the margin. Agreement between methods doesn't show that they're right.", "quantities": [{"quantity": "Si 2p3/2 binding energy from the clean face's vacuum level, in eV", "methods_and_checks": ["Plane-wave PAW DFT in VASP 6.6.1, as the difference of total energies with and without a core hole, corrected on a surface for the hole's periodic images. Each functional takes the same structure, which r²SCAN+rVV10 in our DFT code relaxed, mostly from a learned potential's proposal. Each element's binding energies are tied to one measured line, so the functionals' agreement on their size shows little, and it's their changes between members that test them. The runs have a frozen core, and on our test molecules r²SCAN's 2p shifts of Al, Si, P and S were on average 6 to 7% larger than all-electron PySCF's, by up to 0.6 eV, and some metals' were off by as large a share or more. A small shift whose initial- and final-state parts nearly cancel can be off by a larger one. A member with unlike atoms of an element gives the sort that its note names. Unless the quantity names an element, that atom can be of another element from one member to the next, as the one that binds comes first. Outside metals each face has its own zero, its vacuum level, so a change of binding energy between faces includes that of their potentials, and spectra wouldn't show it as it stands. Members can differ in their site and coverage, and their own records have the known errors."], "members": [{"member": "SiH3(NiPr2)", "note": "2p3/2 of Si in SiH3(NiPr2), bonded to 3 H and N; its sort is unchecked against measurements", "r²SCAN": 106.28, "HSE06": 106.36, "PBEsol": 106.17}, {"member": "SiH3(NSi2H6)", "note": "2p3/2 of Si in SiH3(NSi2H6), bonded to 3 H and N; its sort is unchecked against measurements", "r²SCAN": 106.84, "HSE06": 106.92, "PBEsol": 106.72}], "agreement": {"margin": 0.1, "all methods": {"on_each_member's_sign": {"agree": 2, "disagree": 0}, "on_each_pair's_order": {"agree": 1, "disagree": 0}}, "HSE06 against r²SCAN": {"on_each_member's_sign": {"agree": 2, "disagree": 0}, "on_each_pair's_order": {"agree": 1, "disagree": 0}, "mean_difference": 0.08, "mean_absolute_difference_as_percent_of_the_mean_size": 0.1, "mean_absolute_difference_in_changes_between_members_as_percent_of_their_mean_size": 0.0}, "PBEsol against r²SCAN": {"on_each_member's_sign": {"agree": 2, "disagree": 0}, "on_each_pair's_order": {"agree": 1, "disagree": 0}, "mean_difference": -0.115, "mean_absolute_difference_as_percent_of_the_mean_size": 0.1, "mean_absolute_difference_in_changes_between_members_as_percent_of_their_mean_size": 1.8}}}, {"quantity": "shift of the named atom's line from the free molecule's, in eV", "methods_and_checks": ["Plane-wave PAW DFT in VASP 6.6.1, as the difference of total energies with and without a core hole, corrected on a surface for the hole's periodic images. Each functional takes the same structure, which r²SCAN+rVV10 in our DFT code relaxed, mostly from a learned potential's proposal. Each element's binding energies are tied to one measured line, so the functionals' agreement on their size shows little, and it's their changes between members that test them. The runs have a frozen core, and on our test molecules r²SCAN's 2p shifts of Al, Si, P and S were on average 6 to 7% larger than all-electron PySCF's, by up to 0.6 eV, and some metals' were off by as large a share or more. A small shift whose initial- and final-state parts nearly cancel can be off by a larger one. A member with unlike atoms of an element gives the sort that its note names. Unless the quantity names an element, that atom can be of another element from one member to the next, as the one that binds comes first. Outside metals each face has its own zero, its vacuum level, so a change of binding energy between faces includes that of their potentials, and spectra wouldn't show it as it stands. Members can differ in their site and coverage, and their own records have the known errors."], "members": [{"member": "SiH3(NiPr2)", "note": "2p3/2 of Si in SiH3(NiPr2), bonded to 3 H and N; counted from free SiH3(NiPr2)'s Si bonded to 3 H and N; its sort is unchecked against measurements", "r²SCAN": -0.14, "HSE06": -0.08}, {"member": "SiH3(NSi2H6)", "note": "2p3/2 of Si in SiH3(NSi2H6), bonded to 3 H and N; counted from free SiH3(NSi2H6)'s Si bonded to 3 H and N; its sort is unchecked against measurements", "r²SCAN": -0.32, "HSE06": -0.24, "PBEsol": -0.39}]}, {"quantity": "N 1s binding energy from the clean face's vacuum level, in eV", "methods_and_checks": ["Plane-wave PAW DFT in VASP 6.6.1, as the difference of total energies with and without a core hole, corrected on a surface for the hole's periodic images. Each functional takes the same structure, which r²SCAN+rVV10 in our DFT code relaxed, mostly from a learned potential's proposal. Each element's binding energies are tied to one measured line, so the functionals' agreement on their size shows little, and it's their changes between members that test them. The runs have a frozen core, and on our test molecules r²SCAN's 2p shifts of Al, Si, P and S were on average 6 to 7% larger than all-electron PySCF's, by up to 0.6 eV, and some metals' were off by as large a share or more. A small shift whose initial- and final-state parts nearly cancel can be off by a larger one. A member with unlike atoms of an element gives the sort that its note names. Unless the quantity names an element, that atom can be of another element from one member to the next, as the one that binds comes first. Outside metals each face has its own zero, its vacuum level, so a change of binding energy between faces includes that of their potentials, and spectra wouldn't show it as it stands. Members can differ in their site and coverage, and their own records have the known errors."], "members": [{"member": "SiH3(NiPr2)", "note": "1s of N in SiH3(NiPr2), bonded to 2 C and Si; its sort is unchecked against measurements", "r²SCAN": 403.5, "HSE06": 403.55, "PBEsol": 403.62}, {"member": "SiH3(NSi2H6)", "note": "1s of N in SiH3(NSi2H6), bonded to 3 Si; its sort is unchecked against measurements", "r²SCAN": 403.55, "HSE06": 403.62, "PBEsol": 403.62}], "agreement": {"margin": 0.1, "all methods": {"on_each_member's_sign": {"agree": 2, "disagree": 0}, "on_each_pair's_order": {"agree": 0, "disagree": 0, "too_close_to_tell": 1}}, "HSE06 against r²SCAN": {"on_each_member's_sign": {"agree": 2, "disagree": 0}, "on_each_pair's_order": {"agree": 0, "disagree": 0, "too_close_to_tell": 1}, "mean_difference": 0.06, "mean_absolute_difference_as_percent_of_the_mean_size": 0.0, "mean_absolute_difference_in_changes_between_members_as_percent_of_their_mean_size": null}, "PBEsol against r²SCAN": {"on_each_member's_sign": {"agree": 2, "disagree": 0}, "on_each_pair's_order": {"agree": 0, "disagree": 0, "too_close_to_tell": 1}, "mean_difference": 0.095, "mean_absolute_difference_as_percent_of_the_mean_size": 0.0, "mean_absolute_difference_in_changes_between_members_as_percent_of_their_mean_size": null}}}, {"quantity": "shift from the substrate's own line, of a surface atom that the species has changed, in eV", "methods_and_checks": ["Plane-wave PAW DFT in VASP 6.6.1, as the difference of total energies with and without a core hole, corrected on a surface for the hole's periodic images. Each functional takes the same structure, which r²SCAN+rVV10 in our DFT code relaxed, mostly from a learned potential's proposal. Each element's binding energies are tied to one measured line, so the functionals' agreement on their size shows little, and it's their changes between members that test them. The runs have a frozen core, and on our test molecules r²SCAN's 2p shifts of Al, Si, P and S were on average 6 to 7% larger than all-electron PySCF's, by up to 0.6 eV, and some metals' were off by as large a share or more. A small shift whose initial- and final-state parts nearly cancel can be off by a larger one. A member with unlike atoms of an element gives the sort that its note names. Unless the quantity names an element, that atom can be of another element from one member to the next, as the one that binds comes first. Outside metals each face has its own zero, its vacuum level, so a change of binding energy between faces includes that of their potentials, and spectra wouldn't show it as it stands. Members can differ in their site and coverage, and their own records have the known errors."], "members": [{"member": "SiH3(NiPr2)", "note": "2p3/2 of surface Ti bonded to 5 O and H; its own record has a doubt; its sort is unchecked against measurements. Its energy was slow to settle, probably as electrons drifted into a level that the hole pulls down, so every functional's value may include some or all of that transfer.", "HSE06": -0.22}, {"member": "SiH3(NSi2H6)", "note": "2p3/2 of surface Ti bonded to 5 O and H; its own record has a doubt; its sort is unchecked against measurements. Its energy was slow to settle, probably as electrons drifted into a level that the hole pulls down, so every functional's value may include some or all of that transfer.", "PBEsol": -0.16}]}]}